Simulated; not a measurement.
{"formula": "Zr5Al3C", "space_group": "P6_3/mcm", "property": "orbital make-up of the electronic states", "method": {"name": "r²SCAN, with Löwdin's projections of the states", "program": "our DFT code", "known_error": "In our tests on 61 crystals, our DFT code and VASP agreed within 0.05 eV on a centre and 1 point on a share nine times in ten, but another choice of orbitals often changes a share by 10 to 60% of itself, and typically moves a centre by 0.1 eV, or by 0.3 for an early metal's d and 0.7 for a metal's p."}, "notes": ["Our DFT code projects the states on free atoms' orbitals, made orthogonal by Löwdin's method, and our own script averages over energy, so counts and shares are approximate.", "A shell's centre is the mean energy of the middle 80% of its filled states, over all its element's atoms, and its marks are the means around their 10% and 90% points. Its count includes its share of the bonds, so a formally empty shell has one too.", "Energies are from the Fermi level, and states are counted down to −17 eV. A shell may have gaps between its marks, so its centre is a mean and needn't be a level. Weight in a distant band can pull a mark far out, and the centre too.", "Densities of states are of both spins, and are converged to about 5%, except beside narrow peaks and in dips. Those at the Fermi level are averaged over about 0.1 eV, so beside a steep edge they take in its tail.", "The rest of the states lies in shells that aren't named, such as most elements' outer s, or in no orbital, as between the atoms. Most metals' empty p shells aren't projected on, so their neighbours' counts and shares take in part of that weight."], "structure": {"cell": {"a": 8.306, "c": 5.646}, "sites": [["Zr", "4d", "1/3", "2/3", 0], ["Zr", "6g", 0.2232, 0, 0.25], ["Al", "6g", 0.5989, 0, 0.25], ["C", "2b", 0, 0, 0]], "relaxed_in": "r²SCAN", "starting_structure": "a calculated one from the Materials Project"}, "values": {"filled_shells": {"Zr 4d": {"electrons_per_atom": 3.0, "centre_eV": -1.77, "lower_mark_eV": -4.8, "upper_mark_eV": -0.3}, "Al 3p": {"electrons_per_atom": 2.3, "centre_eV": -1.82, "lower_mark_eV": -4.5, "upper_mark_eV": -0.4}, "C 2p": {"electrons_per_atom": 3.2, "centre_eV": -2.96, "lower_mark_eV": -4.3, "upper_mark_eV": -1.4}}, "states_at_the_fermi_level_per_eV_per_atom": 0.69, "mean_states_per_eV_per_atom_in_ranges_from_the_fermi_level": {"−1.5 to 0 eV": 0.86, "−0.3 to 0 eV": 0.69, "0 to 0.3 eV": 0.68, "0 to 1.5 eV": 0.52}, "shares_at_the_fermi_level_percent": {"Zr 4d": 73, "Al 3p": 16, "C 2p": 3, "the rest": 8}, "states_at_the_fermi_level_per_eV_per_atom_of_its_element": {"Zr 4d": 0.91, "Al 3p": 0.34, "C 2p": 0.18}}, "ground_state": {"method": "r²SCAN", "program": "our DFT code", "energy_above_hull_meV_per_atom": 61, "magnetic_order": "none"}, "notes_on_the_results": {"notes": ["Within 1.5 eV of the Fermi level the density of states, per eV and atom and averaged over about 0.1 eV, is highest (1.28) at −1.15 eV. It stays above half of that from −1.43 to −0.93 eV. Within 1.5 eV of the Fermi level it is lowest (0.25) at +0.95 eV."]}, "run_times": {"this_property": ["Our DFT code, r²SCAN single point with density of states (18 atoms, 175 k-points, 972-point k-mesh for the density of states): 16 s on 16 vCPUs (AMD EPYC)."]}}